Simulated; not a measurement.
{"formula": "Fe3Ni3Ir2", "space_group": "Immm", "property": "Mössbauer parameters", "of": {"nucleus": "193Ir"}, "method": {"name": "r²SCAN", "program": "dft", "known_error": "These runs use the DFT code's usual PAW data, as the ground state did."}, "notes": ["The hyperfine field rests on the calculated magnetic order, leaves out its orbital and dipolar parts, which can be as large, and isn't given as a value. It has hardly been tested at this nucleus, and may be several times off.", "Spin–orbit coupling is left out, which can move the gradients at and beside Ir. In our tests it moved some heavy elements' by next to nothing, and Bi's in Bi₂Se₃ by over half.", "The gradients are those of the magnetic state, whose order, uneven filling of the orbitals or slight distortion can give a site a gradient or an asymmetry that the structure's symmetry forbids.", "The remaining notes are on the crystal's structure and ground state.", "r²SCAN puts the magnetic metals Cr, Fe and Co too low in energy beside many of their compounds, so one that has been made can seem unstable, most of all where that element is among its competing phases.", "r²SCAN can give a metal moments that are too large, or that the real one lacks, and can choose the wrong order."], "values": {"sites": {"Ir": {"isomer_shift_mm_per_s": 0.8, "quadrupole_splitting_mm_per_s": 1.28, "Vzz_1e21_V_per_m2": 8.33, "asymmetry": 0.02, "Vzz_axis": "along c", "contact_hyperfine_field_T": null}}}, "structure": {"cell": {"a": 3.739, "b": 3.721, "c": 13.944}, "sites": [["Fe", "2a", 0, 0, 0], ["Fe", "4j", 0.5, 0, 0.1215], ["Ni", "2c", 0.5, 0.5, 0], ["Ni", "4j", 0.5, 0, 0.3798], ["Ir", "4i", 0, 0, 0.2501]], "relaxed_in": "r²SCAN", "starting_structure": "a calculated one from the Alexandria database"}, "ground_state": {"method": "r²SCAN", "program": "dft", "energy_above_hull_meV_per_atom": 106, "magnetic_order": "antiferromagnetic"}, "notes_on_the_results": {"notes": ["The parameters are for atoms at rest. Velocities are for the γ ray of 73 keV. The splitting has the sign of eQVzz, for the ground level's tabulated quadrupole moment Q of +751 mb (Stone, IAEA, INDC(NDS)-0833, 2021).", "At Ir the calculation gives a contact hyperfine field of size 13.1 T.", "By Löwdin's projections in the DFT code, Ir's d orbitals hold 8.04 electrons, and dxy + dx²−y² − (dxz + dyz)/2 − dz² is −0.10, with z along the axis of Vzz. These counts move charge from anions to cations, so they compare only between sites with like neighbours, and to about 0.03 electron. A positive imbalance makes Vzz more positive, but uneven p orbitals, which aren't counted, often outweigh it.", "The isomer shift is against Ir metal, from the density at the nucleus by a straight line that is fitted to the measured shifts of 7 sites. So few sites make the known error itself unsure, and five of them are complex ions, which we calculated in salts of our own choice."]}, "run_times": {"this_property": ["r²SCAN single point with electric field gradients (16 atoms, 1,008 k-points, spin-polarised): 71 s on 16 vCPUs (Intel Xeon).", "r²SCAN single point with electric field gradients on a coarser k-mesh as a check (16 atoms, 462 k-points, spin-polarised): 60 s on 16 vCPUs (Intel Xeon).", "r²SCAN single point (16 atoms, 462 k-points, spin-polarised): 49 s on 16 vCPUs (AMD EPYC).", "Together these used 48 vCPU-minutes."]}}